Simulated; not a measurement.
{"formula": "La2O2Te", "space_group": "P6_3/mmc", "property": "phonon spectrum", "method": {"name": "harmonic phonons by finite displacements in r²SCAN", "program": "The DFT code for the forces and phonopy 4.13 for the interpolation, with our own scripts for the force constants and sums", "known_error": "In our tests of r²SCAN on insulators without moments, the highest optical frequency at Γ, without any longitudinal shift, was typically 1.3% from the measured one (91 crystals) and the entropy at 298 K 1.2% (62), with nine in ten within about 6 and 4%, but one soft polar mode was 30% too low."}, "notes": ["The force constants are from frozen waves at 8 distinct wavevectors, on a superlattice that is at least 16 Å across.", "The LO–TO splitting is from Born charges and ε∞ found by perturbation theory with r²SCAN.", "The sums over the modes are given whether or not the crystal survives to each temperature, and leave out anharmonicity and thermal expansion.", "An instability between the calculated wavevectors could be missed, as could a weak one to a uniform strain.", "The Debye temperature is that of a Debye spectrum with the same mean frequency, and can lie far from the usual one, which rests on the sound waves.", "The dispersion's lines are in the reciprocal axes of the conventional cell, and run from Γ up to the wave that doubles the primitive cell. A point with * is interpolated, which is least sure for the lowest branches, and can make a real mode imaginary. At ζ = 0 the longitudinal modes have their shift for that direction.", "The values leave out spin–orbit coupling.", "The remaining notes are on the crystal's structure and ground state.", "The gap in r²SCAN is typically 20 to 30% too narrow, by our tests.", "With spin–orbit coupling a gap in r²SCAN is usually too narrow, so it needn't be nearer the real one than the gap without."], "values": {"has_imaginary_modes": false, "highest_frequency_cm-1": 523, "optical_frequencies_at_gamma_cm-1": [55, 55, 64, 64, 98, 98, 100, 100, 100, 112, 112, 112, 134, 196, 208, 255, 255, 257, 257, 308, 308, 311, 311, 373, 374, 380, 523], "frequencies_at_zone_boundary_cm-1": {"A": [31, 31, 31, 31, 55, 55, 83, 83, 83, 83, 109, 109, 109, 109, 147, 147, 203, 203, 256, 256, 256, 256, 310, 310, 310, 310, 374, 374, 523, 523], "M": [73, 85, 88, 95, 96, 102, 107, 111, 114, 116, 121, 122, 132, 133, 162, 163, 180, 196, 212, 212, 284, 289, 295, 300, 318, 319, 402, 412, 438, 438], "L": [77, 77, 94, 94, 99, 99, 108, 108, 119, 119, 119, 119, 131, 131, 162, 162, 189, 189, 212, 212, 286, 286, 298, 298, 318, 318, 407, 407, 438, 438]}, "dispersion_cm-1": {"(ζ, 0, 0)": {"ζ = 0": [0, 0, 0, 55, 55, 64, 64, 98, 98, 100, 100, 109, 112, 112, 112, 134, 196, 208, 255, 257, 257, 308, 308, 311, 311, 373, 374, 380, 392, 523], "ζ = 1/4": [51, 64, 72, 73, 76, 81, 94, 104, 106, 115, 115, 117, 119, 127, 140, 148, 173, 183, 234, 235, 285, 287, 306, 315, 315, 335, 392, 411, 418, 454], "ζ = 1/2": [73, 85, 88, 95, 96, 102, 107, 111, 114, 116, 121, 122, 132, 133, 162, 163, 180, 196, 212, 212, 284, 289, 295, 300, 318, 319, 402, 412, 438, 438]}, "(ζ, ζ, 0)": {"ζ = 0": [0, 0, 0, 55, 55, 64, 64, 98, 98, 100, 100, 109, 112, 112, 112, 134, 196, 208, 255, 257, 257, 308, 308, 311, 311, 373, 374, 380, 392, 523], "ζ = 1/3*": [92, 92, 106, 106, 106, 109, 109, 110, 124, 125, 125, 133, 136, 145, 165, 165, 168, 168, 193, 199, 284, 284, 285, 285, 341, 343, 418, 418, 424, 424], "ζ = 1/2": [73, 85, 88, 95, 96, 102, 107, 111, 114, 116, 121, 122, 132, 133, 162, 163, 180, 196, 212, 212, 284, 289, 295, 300, 318, 319, 402, 412, 438, 438]}, "(0, 0, ζ)": {"ζ = 0": [0, 0, 0, 55, 55, 64, 64, 98, 98, 100, 100, 100, 112, 112, 112, 167, 196, 208, 255, 255, 257, 257, 308, 308, 311, 311, 373, 374, 523, 523], "ζ = 1/4*": [16, 16, 28, 46, 46, 72, 72, 81, 91, 91, 105, 105, 111, 111, 129, 161, 199, 207, 255, 255, 257, 257, 309, 309, 311, 311, 374, 374, 523, 523], "ζ = 1/2": [31, 31, 31, 31, 55, 55, 83, 83, 83, 83, 109, 109, 109, 109, 147, 147, 203, 203, 256, 256, 256, 256, 310, 310, 310, 310, 374, 374, 523, 523]}}, "density_of_states": {"bin_width_cm-1": 40, "percent_of_modes": [1, 7, 28, 14, 10, 5, 1, 15, 5, 2, 10, 1, 0, 0]}, "mean_frequency_cm-1": 201, "mean_frequency_by_element_cm-1": {"La": 130, "O": 320, "Te": 105}, "debye_temperature_of_the_mean_frequency_K": 386, "widest_gap_cm-1": 0, "zero_point_energy_meV_per_atom": 37.4, "vibrational_free_energy_meV_per_atom": {"50 K": 37, "100 K": 33, "200 K": 16, "298 K": -12, "600 K": -138, "1000 K": -365}, "vibrational_entropy_J_per_K_mol_atoms": {"50 K": 3.3, "100 K": 10.5, "200 K": 22.6, "298 K": 31.3, "600 K": 47.8, "1000 K": 60.4}, "isochoric_heat_capacity_J_per_K_mol_atoms": {"50 K": 6.9, "100 K": 14.1, "200 K": 20.4, "298 K": 22.6, "600 K": 24.3, "1000 K": 24.7}, "isochoric_specific_heat_at_298_K_J_per_g_K": 0.259, "mean_on_site_force_constant_N_per_m": {"La": 164, "O": 104, "Te": 89}, "rms_displacement_along_one_axis_at_298_K_Å": {"La": 0.073, "O": 0.091, "Te": 0.083}, "rms_displacement_along_one_axis_at_0_K_Å": {"La": 0.033, "O": 0.061, "Te": 0.037}, "rms_displacement_by_axis_at_298_K_Å": {"La": {"c": 0.07, "perpendicular to c": 0.075}, "O": {"c": 0.084, "perpendicular to c": 0.095}, "Te": {"c": 0.076, "perpendicular to c": 0.086}}}, "structure": {"cell": {"a": 4.151, "c": 15.225}, "sites": [["La", "4f", "1/3", "2/3", 0.0985], ["O", "4f", "1/3", "2/3", 0.5585], ["Te", "2b", 0, 0, 0.25]], "relaxed_in": "r²SCAN", "starting_structure": "a guess, made by putting other elements into another crystal's structure, and relaxing or resizing it with learned potentials"}, "ground_state": {"method": "r²SCAN", "program": "dft", "energy_above_hull_meV_per_atom": 115, "magnetic_order": "none"}, "notes_on_the_results": {"notes": ["The optical frequencies at Γ are without the shift of the longitudinal modes, which takes none above the highest.", "The zone's boundary is listed only where a wave doubles the cell. The softest mode there has 66% of its kinetic energy on La and 27% on Te, and moves the atoms mostly perpendicular to c.", "The spectrum has no gap wider than 6 cm⁻¹.", "The remaining notes are on the crystal's structure and ground state.", "The crystal lies 115 meV per atom above another structure of this formula, a measured one (COD 1522145) in space group I4/mmm."]}, "run_times": {"this_property": ["r²SCAN single point, 7 runs (10 atoms, 128 k-points): 16 to 54 s each on 4 vCPUs (Intel Xeon), summing to 5.5 min.", "r²SCAN single point, 31 runs: from 24 s (20 atoms, 64 k-points) to 2.0 min (40 atoms, 32 k-points) on 16 vCPUs (Intel Xeon), summing to 33 min.", "r²SCAN DFPT permittivity and Born charges with their ground state (10 atoms, 128 k-points, further k-points of its own for the field's response): 37 s on 16 vCPUs (Intel Xeon).", "phonopy, phonon spectrum and thermal properties from given force constants (10 atoms): 3 s on 4 vCPUs (AMD EPYC).", "phonopy, phonon density of states from given force constants (10 atoms): 2 s on 4 vCPUs (AMD EPYC).", "phonopy, phonon dispersion from given force constants (10 atoms): 1 s on 4 vCPUs (AMD EPYC).", "Together these used 9.2 vCPU-hours."]}}